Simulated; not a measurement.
{"formula": "PbSiH2F8", "space_group": "C2/m", "property": "Bader charges", "method": {"name": "r²SCAN+rVV10, with Bader's analysis of the density", "program": "our DFT code", "known_error": "In our tests on over 100 crystals, our DFT code's and VASP's mean charges of an element differed by 0.01 e in the median, and by about 0.3 e at most, in perchlorates, where our DFT code's match a calculation with all the electrons."}, "notes": ["Sites are numbered by element in the order of the structure's list, and are given only where an element's atoms differ by 0.05 e or more.", "A Bader charge is not an oxidation state: in a salt it's usually smaller, and in an alloy it also counts how the atoms share the space.", "Our own script averages the atoms' charges, and gives any maximum of the density on a bond between two like atoms of a non-metal or metalloid to those atoms.", "The values leave out spin–orbit coupling.", "The remaining notes are on the crystal's structure and ground state.", "Without spin–orbit coupling, the gap in r²SCAN+rVV10 of a halide of Tl or Pb is typically about 10% too narrow.", "With spin–orbit coupling a gap in r²SCAN+rVV10 is usually too narrow, so it needn't be nearer the real one than the gap without."], "values": {"mean_charges_e": {"Pb": 1.69, "Si": 3.41, "H": 0.75, "F": -0.83}, "charges_of_unlike_sites_e": {"F1": -0.83, "F2": -0.78, "F3": -0.84}, "mean_basin_volumes_Å3": {"Pb": 22.0, "Si": 2.3, "H": 0.8, "F": 13.9}}, "structure": {"cell": {"a": 8.26, "b": 5.081, "c": 6.791, "beta": 103.78}, "sites": [["Pb", "2a", 0, 0, 0], ["Si", "2c", 0, 0, 0.5], ["H", "4i", 0.2825, 0, 0.7613], ["F", "4i", 0.2116, 0, 0.5589], ["F", "4i", 0.315, 0, 0.9147], ["F", "8j", -0.0034, 0.2315, 0.3203]], "relaxed_in": "r²SCAN+rVV10", "starting_structure": "a calculated one from the Alexandria database"}, "ground_state": {"method": "r²SCAN+rVV10", "program": "our DFT code", "energy_above_hull_meV_per_atom": 71, "magnetic_order": "none"}, "run_times": {"this_property": ["Our DFT code, r²SCAN+rVV10 single point with Bader charges (12 atoms, 288 k-points): 5 s on 16 vCPUs (AMD EPYC)."]}}